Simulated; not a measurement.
{"formula": "FeBe2", "space_group": "P6_3/mmc", "property": "plasma frequency and Fermi velocity", "method": {"name": "r²SCAN", "program": "The DFT code and BoltzTraP2 26.3.1", "known_error": "In our tests on 28 metals, its plasma frequencies missed the measured ones by 13% in the median and were mostly too high, most of all in the magnets Fe and FeSn, at 1.7 and 2.6 times the measured."}, "notes": ["BoltzTraP2 interpolated the bands from 416 irreducible k-points. The sums over the Fermi surface are at 300 K, without spin–orbit coupling. The plasma frequency is Drude's, unscreened. All electrons are taken to have one mean free path λ, which isn't calculated. Correlations that make electrons heavier are left out.", "These are the figures of the magnetic order that is given, and can change much with that order.", "The remaining notes are on the crystal's structure and ground state.", "r²SCAN can give a metal moments that are too large, or that the real one lacks, and can choose the wrong order."], "structure": {"cell": {"a": 4.191, "c": 6.798}, "sites": [["Fe", "4f", "1/3", "2/3", 0.0616], ["Be", "2a", 0, 0, 0], ["Be", "6h", 0.8296, 0.6592, 0.25]], "relaxed_in": "r²SCAN", "starting_structure": "a measured one from the Crystallography Open Database"}, "values": {"plasma_frequency_eV": 4.3, "rms_fermi_velocity_1e5_m_per_s": 4.76, "resistivity_times_mean_free_path_1e-16_ohm_m2": 13.7, "lowest_plasma_frequency_eV": 4.04, "highest_plasma_frequency_eV": 4.42, "resistivity_times_mean_free_path_along_best_axis_1e-16_ohm_m2": 13.6, "resistivity_times_mean_free_path_along_worst_axis_1e-16_ohm_m2": 14.1, "spin_polarisation_of_current_percent": 47}, "ground_state": {"method": "r²SCAN", "program": "dft", "energy_above_hull_meV_per_atom": 0, "magnetic_order": "ferromagnetic"}, "notes_on_the_results": {"notes": ["The plasma frequency is 4.42 eV in the ab plane and 4.04 along c, with a root mean square of 4.30.", "The resistivity times λ is 13.6 × 10⁻¹⁶ Ω m² in the ab plane and 14.1 along c, with a harmonic mean of 13.7.", "The mean plasma frequency is 3.68 eV for the majority spin and 2.21 eV for the minority spin, which add in squares. In these sums the two spins have 0.14 and 0.13 states per eV and atom, with root-mean-square velocities of 5.74 and 3.48 × 10⁵ m/s. With one relaxation time, the current's spin polarisation is 47%, in favour of the majority spin."]}, "run_times": {"this_property": ["r²SCAN single point with band energies, 5 runs (12 atoms, 1,152 k-points, spin-polarised): from 9 s (bands at 180 k-points) to 16 s (bands at 416 k-points) on 16 vCPUs, summing to 63 s.", "BoltzTraP2, band interpolation and Boltzmann transport, 3 runs (12 atoms, 11 bands): from 9 s (64 irreducible k-points) to 12 s (180 irreducible k-points) on 4 vCPUs, summing to 31 s.", "Together these used 19 vCPU-minutes."]}}